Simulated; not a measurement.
{"formula": "La(OH)3", "space_group": "P6_3/m", "property": "surface energy and band edges", "of": {"face": "(1 0 -1 1)", "termination": "half a plane of H, with O at 0.53 Å, half a plane of H at 0.71 Å and O at 0.87 Å beneath it as cut"}, "method": {"name": "r²SCAN on a slab, with HSE06 for the band edges that are marked so", "program": "dft", "known_error": "In our tests on ten faces, ionisation energies were on average 0.4 eV off in HSE06 and 0.8 in r²SCAN, and up to 1.1 and 1.7 too low (MgO), and seven faces' affinities 0.3 and 0.4 eV off on average, and up to 0.9 and 1.2; the surface energy is untested."}, "notes": ["The cut isn't flat, but goes round some atoms.", "The cut breaks 13.4 La–O (2.59 Å) bonds per nm², for the two new faces together.", "The slab is bare and stoichiometric. A learned potential (PET-OMat) chose its cut and starting positions, from which r²SCAN relaxed it, with its middle held. A reconstruction may have been missed.", "The remaining notes are on the crystal's structure and ground state.", "The gap in r²SCAN is typically 20 to 30% too narrow, by our tests."], "caution": "Some of these results are doubtful; see the notes after them.", "values": {"surface_energy_J_per_m2": 0.47, "ionisation_energy_eV": 5.37, "electron_affinity_eV": 1.08, "ionisation_energy_hse06_eV": 6.14, "electron_affinity_hse06_eV": 0.74, "gap_at_face_eV": 4.28, "tensile_surface_stress_averaged_over_directions_N_per_m": 0.9, "outer_atoms_move_out_from_slab_middle_A": {"H": 0.29}}, "structure": {"cell": {"a": 6.552, "c": 3.841}, "sites": [["La", "2c", "1/3", "2/3", 0.25], ["O", "6h", 0.3913, 0.082, 0.25], ["H", "6h", 0.2762, 0.1324, 0.25]], "relaxed_in": "r²SCAN", "starting_structure": "a calculated one from the Materials Project", "slab": {"atoms": 84, "thickness_A": 19.1, "surface_cell": {"a": 6.55, "b": 7.59, "gamma": 64.4}}}, "ground_state": {"method": "r²SCAN", "program": "dft", "energy_above_hull_meV_per_atom": 0, "magnetic_order": "none"}, "notes_on_the_results": {"notes": ["Relaxing moves H atoms by up to 1.1 Å, so the values are of a face that has rearranged, and may no longer end as it was cut."]}, "run_times": {"this_property": ["The learned potential PET-OMat, first guess at the structure, which DFT may not use (14 atoms): 9 s on 4 vCPUs (AMD EPYC).", "The learned potential PET-OMat, screening and relaxations of candidate slabs, 3 runs (at most 128 atoms): from 2.6 min (1 face) to 8.3 min (12 faces) on 16 vCPUs (AMD EPYC), summing to 15 min.", "r²SCAN relaxation in a fixed cell, 6 runs (cell with vacuum): from 7 s (28 atoms, 15 k-points, 5 steps) to 29 s (56 atoms, 10 k-points, 8 steps) on 16 vCPUs (AMD EPYC), summing to 2.1 min.", "r²SCAN single point, 5 runs: from 8 s (14 atoms, 96 k-points) to 18 s (28 atoms, 24 k-points, cell with vacuum) on 4 vCPUs, summing to 59 s.", "r²SCAN single point, 7 runs (cell with vacuum): from 8 s (56 atoms, 4 k-points) to 26 s (84 atoms, 12 k-points) on 16 vCPUs (AMD EPYC), summing to 1.8 min.", "r²SCAN single point with band energies, 3 runs (cell with vacuum): from 24 s (42 atoms, 24 k-points, bands at 26 k-points) to 49 s (84 atoms, 12 k-points, bands at 20 k-points) on 16 vCPUs (AMD EPYC), summing to 2.0 min.", "r²SCAN single point with band energies, 2 runs (14 atoms, bands at 1 k-point): 5 s (96 k-points) and 6 s (45 k-points) on 4 vCPUs.", "HSE06 single point, 4 runs: from 6 s (14 atoms, 45 k-points) to 83 s (56 atoms, 8 k-points, cell with vacuum) on 16 vCPUs (AMD EPYC), summing to 2.3 min.", "Together these used 6.2 vCPU-hours.", "These runs were for 3 cuts of its faces together."]}}